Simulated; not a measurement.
{"formula": "CdBeTe2", "space_group": "P-4m2", "property": "dielectric response", "method": {"name": "r²SCAN perturbation theory for the field, and r²SCAN+rVV10 finite displacements for the vibrations, at 0 K", "program": "dft", "known_error": "In our tests against measurements, in r²SCAN, electronic permittivities of main-group and closed-shell compounds were typically 4% too high (65 crystals), and static ones under 20 were 4% off (85, mostly measured at room temperature)."}, "notes": ["The indices and the reflectance, at normal incidence, hold well below the gap and above the vibrations, and the polarisability is by Clausius and Mossotti's relation. A single permittivity is a mean over directions, and the single index and the reflectance follow from the mean electronic permittivity. The principal indices are listed lowest first, and the birefringence is their spread.", "Tensors have x along a and y in the plane of a and b, and a Born tensor is that of the atom at its site's listed position, with a row for each direction of the field.", "The listed frequencies are harmonic, at Γ and transverse, with each degenerate set given once. Stability away from Γ wasn't calculated.", "The static permittivity is for a cell that keeps its shape, so it leaves out any part from a piezoelectric strain.", "The values leave out spin–orbit coupling.", "The remaining notes are on the crystal's structure and ground state.", "The gap in r²SCAN+rVV10 is typically 20 to 30% too narrow, by our tests.", "With spin–orbit coupling a gap in r²SCAN+rVV10 is usually too narrow, so it needn't be nearer the real one than the gap without."], "structure": {"cell": {"a": 4.233, "c": 6.265}, "sites": [["Cd", "1a", 0, 0, 0], ["Be", "1c", 0.5, 0.5, 0.5], ["Te", "2g", 0, 0.5, 0.2901]], "relaxed_in": "r²SCAN+rVV10", "starting_structure": "a calculated one from the Open Quantum Materials Database"}, "values": {"static_permittivity": 9.9, "electronic_permittivity": 7.31, "ionic_permittivity": 2.59, "refractive_index": 2.7, "principal_refractive_indices": [2.682, 2.682, 2.747], "birefringence": 0.066, "reflectance_below_the_gap": 0.212, "electronic_polarisability_Å3_per_formula_unit": 18.2, "static_permittivity_tensor": [[10.0, 0, 0], [0, 10.0, 0], [0, 0, 9.63]], "electronic_permittivity_tensor": [[7.19, 0, 0], [0, 7.19, 0], [0, 0, 7.55]], "born_charges_e": [{"site": "Cd", "mean": 2.12, "tensor": [[1.95, 0, 0], [0, 1.95, 0], [0, 0, 2.45]]}, {"site": "Be", "mean": 1.67, "tensor": [[1.85, 0, 0], [0, 1.85, 0], [0, 0, 1.33]]}, {"site": "Te", "mean": -1.9, "tensor": [[-2.11, 0, 0], [0, -1.69, 0], [0, 0, -1.89]]}], "infrared_active_frequencies_cm-1": [59, 151, 160, 375, 445], "permittivity_that_each_adds": [0.54, 0.47, 0.54, 0.89, 0.16], "other_optical_frequencies_cm-1": [146], "highest_polar_longitudinal_frequency_cm-1": 459}, "ground_state": {"method": "r²SCAN+rVV10", "program": "dft", "energy_above_hull_meV_per_atom": 57, "magnetic_order": "none"}, "notes_on_the_results": {"notes": ["Of the 2.59 that the ions add to the mean permittivity, 0.89 comes from the vibration at 375 cm⁻¹ (kinetic energy 94% Be), 0.54 from that at 59 cm⁻¹ (65% Te and 31% Cd) and 0.54 from that at 160 cm⁻¹ (70% Cd and 30% Te). The polar vibrations' mean frequency, weighted by what each adds and taken over inverse squares, is 113 cm⁻¹.", "The lowest optical vibration's kinetic energy is 65% Te and 31% Cd, and the highest one's 97% Be.", "The remaining notes are on the crystal's structure and ground state.", "Another structure of this formula, one built by analogy in space group I-42d, lies 39 meV per atom below the crystal."]}, "run_times": {"this_property": ["r²SCAN+rVV10 finite-difference Γ-point phonons with their ground state (4 atoms, 150 k-points): 22 s on 16 vCPUs (Intel Xeon).", "r²SCAN DFPT permittivity and Born charges with their ground state (4 atoms, 150 k-points, further k-points of its own for the field's response): 40 s on 4 vCPUs (Intel Xeon).", "Together these used 8.5 vCPU-minutes."]}}